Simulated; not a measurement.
{"formula": "Hf3S4", "space_group": "Cmmm", "property": "relaxed structure and formation energy", "method": {"name": "r²SCAN", "program": "dft", "known_error": "On compounds other than oxides and halides in our tests, it missed measured formation enthalpies by 0.06 eV per atom and volumes by 1.6% on average. Its competing phases and elements may have used any of our builds. Put on one zero, their energies agreed within 0.13 meV per atom in nine of ten, but about one magnetic run in fifty ended in another state."}, "notes": ["A learned potential took the relaxation's first steps, and DFT finished it. No distortion of lower symmetry was looked for, except any that an order of spins or orbitals brings, so the crystal may be unstable against one.", "The values with spin–orbit coupling rest on a further run, with no atom moved. All the others leave it out.", "The hull is built from a list of measured and predicted phases of these elements, in the same method. Most of those were relaxed by a learned potential and then loosely by DFT, which in a few left the potential's cell as it was.", "In our tests the cohesive energies of 22 transition metals missed by 0.4 eV per atom on average, and a compound carries its elements' errors in proportion.", "The states at the Fermi level are averaged over about 0.1 eV.", "A label such as Hf1 counts that element's sites, in the structure's order.", "The formation energy is relative to hcp Hf and orthorhombic S₈.", "Our list of phases has no other structure of this formula, so none was compared."], "structure": {"cell": {"a": 7.283, "b": 10.06, "c": 3.613}, "sites": [["Hf", "2a", 0, 0, 0], ["Hf", "4f", 0.25, 0.25, 0.5], ["S", "4h", 0.2529, 0, 0.5], ["S", "4i", 0, 0.2605, 0]], "relaxed_in": "r²SCAN", "before_relaxation": {"source": "a guess, made by putting other elements into another crystal's structure, and relaxing or resizing it with learned potentials", "space_group": "Cmmm", "cell": {"a": 7.408, "b": 10.059, "c": 3.534}, "sites": [["Hf", "2a", 0, 0, 0], ["Hf", "4f", 0.25, 0.25, 0.5], ["S", "4h", 0.2553, 0, 0.5], ["S", "4i", 0, 0.2612, 0]]}}, "values": {"formation_energy_eV_per_atom": -1.644, "energy_above_hull_meV_per_atom": 99, "cohesive_energy_eV_per_atom": 6.06, "band_gap_eV": 0.0, "states_at_fermi_level_per_eV_per_atom": 0.4, "unenhanced_sommerfeld_coefficient_mJ_per_K2_per_mol_of_atoms": 0.94, "density_g_per_cm3": 8.33, "volume_Å3_per_atom": 18.91, "magnetic_order": "none", "formation_energy_with_spin_orbit_eV_per_atom": -1.639, "band_gap_with_spin_orbit_eV": 0.0, "states_at_fermi_level_with_spin_orbit_per_eV_per_atom": 0.41, "dimensions_of_bonding": 3, "is_polar": false, "nearest_neighbours_Å": {"Hf–S": 2.52}, "neighbours": {"Hf1": "6 S (4 at 2.58 and 2 at 2.62 Å) [HfS₆ octahedron]", "Hf2": "6 S (2 at 2.52 and 4 at 2.57 Å) [HfS₆ octahedron]", "S1": "4 Hf (2 at 2.52 and 2 at 2.58 Å)", "S2": "5 Hf (4 at 2.57 and 1 at 2.62 Å)"}, "shortest_distances_of_other_pairs_Å": {"Hf–Hf": 3.59}, "lowest_mixture_of_other_formulas": [{"formula": "Hf5S8", "space_group": "R-3m", "share_of_atoms": 0.619, "formation_energy_eV_per_atom": -1.776, "structure_is_by_analogy": true}, {"formula": "HfS", "space_group": "P-6m2", "share_of_atoms": 0.381, "formation_energy_eV_per_atom": -1.689, "structure_is_from": "the Materials Project"}], "energy_above_that_mixture_meV_per_atom": 99}, "notes_on_the_results": {"notes": ["Through its 6 S, Hf1 shares edges with 10 Hf. Through its 6 S, Hf2 shares edges with 8 Hf, and corners with 6 Hf (Hf–S–Hf 175 to 179°).", "The relaxed crystal is itself among the listed phases, one built by analogy with a form of Zr₃S₄.", "No lower state came from starting with parallel or opposed spins."]}, "run_times": {"relaxation_and_ground_state": ["The learned potential PET-MAD, first guess at the structure, which DFT may not use (7 atoms): 11 s on 4 vCPUs (AMD EPYC).", "r²SCAN single point, 12 runs: from 8 s (7 atoms, 256 k-points, light settings) to 26 s (14 atoms, 5×5×5 k-mesh, spin-polarised, light settings) on 4 vCPUs (AMD EPYC), summing to 3.0 min.", "r²SCAN single point (14 atoms, 160 k-points, spin-polarised, light settings): 20 s on 16 vCPUs (AMD EPYC).", "r²SCAN relaxation, 2 runs (7 atoms, 5 steps): 9 s (288 k-points) and 12 s (704 k-points) on 16 vCPUs (AMD EPYC).", "r²SCAN single point with band energies (7 atoms, 336 k-points, bands at 272 k-points): 9 s on 16 vCPUs (AMD EPYC).", "r²SCAN single point with density of states (7 atoms, 128 k-points, 1,024-point k-mesh for the density of states): 18 s on 4 vCPUs (AMD EPYC).", "r²SCAN+SOC single point with density of states (7 atoms, 128 k-points, 1,024-point k-mesh for the density of states): 20 s on 16 vCPUs (AMD EPYC).", "Together these used 33 vCPU-minutes."]}}